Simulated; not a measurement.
{"formula": "Ag3Au4Al2", "space_group": "C2/m", "property": "optical response and colour of a metal", "method": {"name": "r²SCAN", "program": "dft", "known_error": "In our tests on 21 metals, its reflectance near 633 nm missed the measured one by 4 percentage points in the median, but by 19 to 28 in copper, TiN and AuAl₂, and in an earlier test by 38 in VN."}, "notes": ["The spectrum is that of independent particles, without local fields or spin–orbit coupling. The free electrons' damping isn't calculated, but taken as 0.1 eV. The transitions between bands are smeared by 0.1 eV, and their lifetimes, which would smooth peaks and dips, are left out.", "A reflectance is a flat surface's at normal incidence, and the colour is that of its mirror reflection in daylight. They and ε are means over polarisations. The film is free-standing and has that mean ε, and the sunlight is AM1.5G. The sphere is far smaller than the wavelength, and a value for a range is a mean over photon energy.", "r²SCAN puts the filled d bands of Ag and Au too high, so any transitions from them begin too low, in a true metal by some tenths of an eV.", "The lowest plasmon is taken as the first energy at which ε₁ rises through zero with an ε₂ under 2, or under 5 if that zero is sharp."], "values": {"unscreened_plasma_energy_of_free_electrons_eV": 7.35, "least_unscreened_plasma_energy_over_polarisations_eV": 5.71, "polarisation_of_plasmon_and_onset": "in the direction in which the crystal conducts best", "lowest_plasmon_eV": null, "interband_onset_eV": null, "reflectance_percent": {"450 nm": 63, "550 nm": 69, "633 nm": 74, "650 nm": 75}, "permittivity_at_633_nm": {"ε1": -15, "ε2": 15}, "interband_ε2": {"0.5 eV": 62, "0.75 eV": 37, "1 eV": 23, "1.25 eV": 16, "1.5 eV": 20, "2 eV": 13, "3 eV": 7.4, "5 eV": 3.8}, "plasmonic_quality_−ε1/ε2_at_633_nm": 1.0, "colour_CIELAB": {"L*": 87, "a*": 1, "b*": 5, "C*": 5}, "sunlight_absorbed_by_an_opaque_piece_percent": 24, "daylight_through_a_10_nm_film_percent": 28, "width_of_hyperbolic_range_eV": 0.0, "absorption_of_a_small_sphere_in_water_um2_per_um3": {"400 to 700 nm": 20, "700 to 1350 nm": 3.0}, "mean_interband_ε2_from_800_to_2500_nm": 29}, "structure": {"cell": {"a": 7.861, "b": 4.506, "c": 8.541, "beta": 90.05}, "sites": [["Ag", "2a", 0, 0, 0], ["Ag", "4i", 0.3338, 0, 0.4821], ["Au", "4i", 0.001, 0, 0.3285], ["Au", "4i", 0.3328, 0, 0.1441], ["Al", "4i", 0.3347, 0, 0.8097]], "relaxed_in": "r²SCAN", "starting_structure": "a calculated one from the Alexandria database"}, "ground_state": {"method": "r²SCAN", "program": "dft", "energy_above_hull_meV_per_atom": 52, "magnetic_order": "none"}, "notes_on_the_results": {"notes": ["The free electrons' plasma energy is 7.35 eV (8.0 along b, 8.0 along a and 5.7 along c). The plasmon is given for light polarised in the direction in which the crystal conducts best. That polarisation's ε₁ first rises through zero at 5.74 eV, but with an ε₂ of 3.8 that is too damped to count as a plasmon. With such a loss a zero counts only if its width is under a fifth of its energy, and this one's width is 5.36 eV. That polarisation has no plasmon up to 22 eV.", "For light polarised in the direction in which the crystal conducts best, the ε₂ of the transitions between bands is already over 1 at 0.3 eV, the lowest energy that is looked at, so no onset is given.", "At 633 nm, depending on the polarisation, the reflectance runs from 69 to 76%, a contrast of 8 points by the unrounded values.", "The absorption of a small sphere of it in water has no strong, clear peak between 0.5 and 5 eV, but rises to 99 μm² per μm³ by 5 eV. The sphere's plasmon needs ε₁ near −3.5 and a small ε₂.", "From 5.74 eV to 6.31 eV, ε₁ is negative for one polarisation and positive for another. But to count as hyperbolic it has to be larger in size than ε₂ in both, and no such range is 0.05 eV wide. Within that stretch it comes nearest at 6.12 eV, where ε is −0.19 + 3.6i along c and 0.19 + 3.8i along a.", "The remaining notes are on the crystal's structure and ground state.", "The crystal's structure is within 0.1 Å of space group P-3m1."]}, "run_times": {"this_property": ["r²SCAN single point with independent-particle optics (9 atoms, 432 k-points, 216-point k-mesh for the optics, 118 bands, k·p interpolation between the k-points): 3.5 min on 4 vCPUs (Intel Xeon)."]}}